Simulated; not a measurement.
{"material": "Hf0.5Zr0.5O2 with Y on 6.25% of the cation sites and compensating vacancies on 1.56% of the O sites, stress-free", "wanted": "its permittivity, stiffness and piezoelectric constants", "series": ["Hf0.5Zr0.5O2 with 2 X on cation sites and 1 anion vacancy, in a cell of 32 formula units, stress-free: the element X changes", "Fluorite oxides with 2 Y on cation sites and 1 anion vacancy, in a cell of 32 formula units, stress-free: the host changes", "Hf0.5Zr0.5O2 with 2n Y on cation sites and n anion vacancies, in a cell of 32 formula units, stress-free: the number n changes"], "method": "Plane-wave PAW DFT in our DFT code, at 0 K, in a neutral periodic cell of 32 formula units, Hf15Zr15Y2O63, with a smooth cutoff centred at 570 eV (510 in HSE06). Structures were searched with the learned potential PET-MAD, and relaxed on the forces of r²SCAN+rVV10. The cations are in one fixed quasi-random arrangement. Vacancies and guest anions are on the lowest sites that a search of each stress-free phase found. The search for the tetragonal phase leans against forms in which Hf and Zr lose their eighth bond, so such a form can lie lower. The cell's edges are relaxed and its angles held, but for the monoclinic one. Values in r²SCAN, PBEsol, LDA and HSE06 are each relaxed again in that functional, on its own lattice. Gaps are between the last filled and the first empty level on four k-points that include Γ, after a search for lower electronic states. Optical permittivities and Born charges are by perturbation theory, on k-points that our DFT code refines. The ions' harmonic response, the stiffness and the Berry phases are by finite differences on the k-point (¼, ¼, ¼), and in HSE06 on those four points.", "definitions": "Permittivities are relative and at fixed strain, stiffnesses are at fixed field, and piezoelectric constants are the proper ones. All are those of one domain, with no part from moving walls, hopping defects or a change of phase. Axes 1, 2 and 3 are x, y and z, which lie along or near each cell's a, b and c. In the polar phase a is the long axis, and c points along the polarisation as counted from the fluorite structure. The tetragonal phase has a cell like the fluorite's, and its fourfold axis is that of its largest shift, which is usually a. d33f is along c, with the plane across it clamped. A mean is a third of the trace. The effective polar frequency is that at which one vibration with all the Born charges' strength would give the ions' part of the permittivity. The shifts are means along axis 3, for a field or a strain along it, and linearity is tested only there. Coordinations are Hoppe's effective ones.", "known_errors": ["Mean errors of r²SCAN+rVV10 against measurements at room temperature, with marks that were set beforehand: monoclinic and polar fluorites' static permittivity, 17% on 4 values (mark 25%); bulk yttria-stabilised zirconia's static permittivity, 21% on 4 values (mark 20%) and 44% on 1 change with doping, which misses; doped tetragonal and cubic films' static permittivity, 41% on 6 values (mark 25%), which misses; yttria-stabilised zirconia's optical permittivity, 9% on 1 value (mark 10%).", "For HfO2 and its alloys alone, the sizes were off by these amounts: static permittivity −31 to +145% (8 values).", "For ZrO2 and its alloys alone, the sizes were off by these amounts: static permittivity −11 to +27% (6 values); optical permittivity +9% (1 value).", "Laboratories differ by up to about half on these permittivities. Stiffnesses, piezoelectric constants, strained films and uncompensated vacancies weren't checked against measurements.", "Against denser k-meshes, in one or two doped cells, the semilocal permittivities, stiffnesses and e33 moved by 0.2% at most, and the shears' e by under 2%, but the one k-point splits tetragonal HfO2's two equal principal values by up to 6%.", "In 16 polar cells VASP, along our DFT code's patterns of shifts, differed on average by 2.9% in the ions' part of ε33, 3.7% in e33 and 0.6% in C33.", "In 3 doped hafnias, the standard deviation between two or three quasi-random arrangements was 0 to 2% in the monoclinic phase's mean static permittivity, 1 to 5% in the polar one's, 18 to 39% in the tetragonal one's and 7 to 43% in e33.", "In 5 doped zirconias, the standard deviation between two or three quasi-random arrangements was 0 to 1% in the monoclinic phase's mean static permittivity, 1 to 10% in the polar one's, 2 to 7% in the tetragonal one's and 3 to 32% in e33."], "phases": {"polar orthorhombic (Pca2₁)": {"mean_static_permittivity": {"r²SCAN+rVV10": 22.9, "r²SCAN": 23.6, "PBEsol": 24.2, "LDA": 22.8, "HSE06": 22.7}, "static_permittivity_11_22_33": {"r²SCAN+rVV10": [19.8, 24.0, 24.7], "r²SCAN": [20.4, 25.0, 25.4], "PBEsol": [21.1, 25.9, 25.5], "LDA": [19.9, 24.4, 24.2], "HSE06": [19.6, 23.9, 24.6]}, "mean_optical_permittivity": {"r²SCAN+rVV10": 4.82, "r²SCAN": 4.79, "PBEsol": 5.24, "LDA": 5.24, "HSE06": 4.48}, "e33_C_per_m2": {"r²SCAN+rVV10": -1.43, "r²SCAN": -1.25, "PBEsol": -1.32, "LDA": -1.52, "HSE06": -1.19}, "e31_C_per_m2": {"r²SCAN+rVV10": -1.29, "r²SCAN": -1.53, "PBEsol": -1.22, "LDA": -0.89, "HSE06": -1.58}, "e32_C_per_m2": {"r²SCAN+rVV10": -1.58, "r²SCAN": -1.55, "PBEsol": -1.48, "LDA": -1.46, "HSE06": -1.47}, "e15_C_per_m2": {"r²SCAN+rVV10": -0.18, "r²SCAN": -0.24, "PBEsol": -0.19, "LDA": -0.1, "HSE06": -0.26}, "e24_C_per_m2": {"r²SCAN+rVV10": 0.65, "r²SCAN": 0.64, "PBEsol": 0.69, "LDA": 0.72, "HSE06": 0.56}, "d33_pm_per_V": {"r²SCAN+rVV10": -2.4, "r²SCAN": -1.7, "PBEsol": -2.2, "LDA": -3.1, "HSE06": -1.5}, "d31_pm_per_V": {"r²SCAN+rVV10": -1.6, "r²SCAN": -2.8, "PBEsol": -1.6, "LDA": -0.1, "HSE06": -3.2}, "d32_pm_per_V": {"r²SCAN+rVV10": -2.7, "r²SCAN": -2.5, "PBEsol": -2.6, "LDA": -2.7, "HSE06": -2.1}, "d15_pm_per_V": {"r²SCAN+rVV10": -2.2, "r²SCAN": -3.1, "PBEsol": -2.4, "LDA": -1.2, "HSE06": -3.4}, "d24_pm_per_V": {"r²SCAN+rVV10": 7.5, "r²SCAN": 7.6, "PBEsol": 8.6, "LDA": 8.5, "HSE06": 6.4}, "d33f_pm_per_V": {"r²SCAN+rVV10": -3.8, "r²SCAN": -3.29, "PBEsol": -3.64, "LDA": -4.03, "HSE06": -3.03}, "C11_C22_C33_GPa": {"r²SCAN+rVV10": [375, 385, 380], "r²SCAN": [354, 384, 383], "PBEsol": [360, 371, 367], "LDA": [395, 390, 379], "HSE06": [350, 396, 394]}, "C23_C13_C12_GPa": {"r²SCAN+rVV10": [127, 116, 150], "r²SCAN": [127, 108, 140], "PBEsol": [126, 116, 146], "LDA": [134, 133, 166], "HSE06": [129, 105, 137]}, "C44_C55_C66_GPa": {"r²SCAN+rVV10": [87, 83, 118], "r²SCAN": [85, 77, 114], "PBEsol": [81, 77, 112], "LDA": [85, 85, 121], "HSE06": [88, 76, 114]}, "Hill_bulk_and_shear_moduli_GPa": {"r²SCAN+rVV10": [214, 105], "r²SCAN": [207, 103], "PBEsol": [208, 99], "LDA": [225, 105], "HSE06": [209, 104]}, "gap_eV": {"r²SCAN+rVV10": 3.79, "r²SCAN": 3.86, "PBEsol": 3.39, "LDA": 3.35, "HSE06": 4.98}, "lattice_constants_A": {"r²SCAN+rVV10": [5.262, 5.055, 5.091], "r²SCAN": [5.278, 5.067, 5.106], "PBEsol": [5.253, 5.05, 5.084], "LDA": [5.207, 5.012, 5.042], "HSE06": [5.268, 5.061, 5.1]}, "what_explains_them_in_r²SCAN+rVV10": {"volume_per_cation_site_A3": 33.86, "density_g_per_cm3": 8.018, "by_element": {"Y": {"coordination": 6.4, "bond_A": 2.257, "bader_charge_e": 2.24, "mean_born_charge_e": 3.97, "shift_against_O_pm_per_MV_per_cm": 1.04, "shift_against_O_pm_per_percent_of_strain": -1.77}, "Hf": {"coordination": 6.7, "bond_A": 2.131, "bader_charge_e": 2.73, "mean_born_charge_e": 5.21, "shift_against_O_pm_per_MV_per_cm": 0.8, "shift_against_O_pm_per_percent_of_strain": -1.04}, "Zr": {"coordination": 6.6, "bond_A": 2.142, "bader_charge_e": 2.69, "mean_born_charge_e": 5.29, "shift_against_O_pm_per_MV_per_cm": 0.85, "shift_against_O_pm_per_percent_of_strain": -1.04}, "O": {"coordination": 3.4, "bond_A": 2.14, "bader_charge_e": -1.36, "mean_born_charge_e": -2.63}}, "largest_shear_stress_that_the_held_shape_leaves_GPa": 0.6, "anions'_mean_polar_shift_A": 0.272, "vacancies'_and_guest_anions'_sites": [{"what": "anion vacancy", "bonded_sites": ["Hf", "Y", "Zr"], "nearest_dopant_A": 2.0}], "effective_polar_frequency_per_cm": 304, "ions'_part_of_the_permittivity_33": {"linear": 19.9, "between fields of ±1 MV/cm": 19.9}, "with_the_ions_clamped": {"e33_C_per_m2": 0.59, "C33_GPa": 429}, "ions'_part_of_e33_C_per_m2": {"linear": -2.02, "between strains of ±0.5%": -2.02}}}, "tetragonal (P4₂/nmc)": {"mean_static_permittivity": {"r²SCAN+rVV10": 46.2, "r²SCAN": 59.1, "PBEsol": 49.0, "LDA": 38.3, "HSE06": 50.1}, "static_permittivity's_principal_values": {"r²SCAN+rVV10": [20.6, 53.6, 64.4], "r²SCAN": [20.5, 66.7, 90.2], "PBEsol": [22.2, 56.7, 68.2], "LDA": [23.0, 42.8, 49.3], "HSE06": [20.7, 58.4, 71.1]}, "mean_optical_permittivity": {"r²SCAN+rVV10": 4.88, "r²SCAN": 4.85, "PBEsol": 5.32, "LDA": 5.34, "HSE06": 4.54}, "Hill_bulk_and_shear_moduli_GPa": {"r²SCAN+rVV10": [199, 72]}, "gap_eV": {"r²SCAN+rVV10": 4.67, "r²SCAN": 4.7, "PBEsol": 4.12, "LDA": 4.06, "HSE06": 5.85}, "lattice_constants_A": {"r²SCAN+rVV10": [5.166, 5.08, 5.089], "r²SCAN": [5.192, 5.092, 5.1], "PBEsol": [5.152, 5.072, 5.081], "LDA": [5.088, 5.032, 5.043], "HSE06": [5.173, 5.083, 5.09]}, "share_of_Hf_and_Zr_with_eight_bonds_of_those_that_vacancies_allow": {"r²SCAN+rVV10": 0.99, "r²SCAN": 0.95, "PBEsol": 0.99, "LDA": 0.99, "HSE06": 0.99}, "what_explains_them_in_r²SCAN+rVV10": {"volume_per_cation_site_A3": 33.38, "density_g_per_cm3": 8.132, "by_element": {"Y": {"coordination": 7.7, "bond_A": 2.313, "bader_charge_e": 2.26, "mean_born_charge_e": 3.98, "shift_against_O_pm_per_MV_per_cm": 1.84}, "Hf": {"coordination": 6.6, "bond_A": 2.138, "bader_charge_e": 2.73, "mean_born_charge_e": 5.28, "shift_against_O_pm_per_MV_per_cm": 2.22}, "Zr": {"coordination": 6.9, "bond_A": 2.162, "bader_charge_e": 2.7, "mean_born_charge_e": 5.39, "shift_against_O_pm_per_MV_per_cm": 2.07}, "O": {"coordination": 3.4, "bond_A": 2.159, "bader_charge_e": -1.37, "mean_born_charge_e": -2.67}}, "largest_shear_stress_that_the_held_shape_leaves_GPa": 0.5, "anions'_mean_tetragonal_shift_along_a_b_c_A": [0.22, 0.01, 0.06], "vacancies'_and_guest_anions'_sites": [{"what": "anion vacancy", "bonded_sites": ["Hf", "Hf", "Zr", "Zr"], "nearest_dopant_A": 4.0}], "effective_polar_frequency_per_cm": 202, "ions'_part_of_the_permittivity_33": {"linear": 52.3, "between fields of ±1 MV/cm": 53.3}}}, "monoclinic (P2₁/c)": {"mean_static_permittivity": {"r²SCAN+rVV10": 18.1, "r²SCAN": 18.5, "PBEsol": 19.0, "LDA": 18.0, "HSE06": 17.8}, "static_permittivity's_principal_values": {"r²SCAN+rVV10": [15.4, 18.7, 20.2], "r²SCAN": [15.8, 19.1, 20.6], "PBEsol": [16.1, 19.6, 21.3], "LDA": [15.2, 18.6, 20.3], "HSE06": [15.4, 18.3, 19.7]}, "mean_optical_permittivity": {"r²SCAN+rVV10": 4.64, "r²SCAN": 4.61, "PBEsol": 5.03, "LDA": 5.04, "HSE06": 4.31}, "Hill_bulk_and_shear_moduli_GPa": {"r²SCAN+rVV10": [193, 92]}, "gap_eV": {"r²SCAN+rVV10": 4.13, "r²SCAN": 4.19, "PBEsol": 3.69, "LDA": 3.64, "HSE06": 5.32}, "lattice_constants_A": {"r²SCAN+rVV10": [5.315, 5.151, 5.204], "r²SCAN": [5.336, 5.168, 5.209], "PBEsol": [5.308, 5.146, 5.199], "LDA": [5.256, 5.103, 5.164], "HSE06": [5.332, 5.17, 5.195]}, "what_explains_them_in_r²SCAN+rVV10": {"angles_deg": [90.0, 90.0, 99.3], "volume_per_cation_site_A3": 35.15, "density_g_per_cm3": 7.723, "by_element": {"Y": {"coordination": 6.8, "bond_A": 2.266, "bader_charge_e": 2.24, "mean_born_charge_e": 3.91, "shift_against_O_pm_per_MV_per_cm": 0.52}, "Hf": {"coordination": 6.6, "bond_A": 2.123, "bader_charge_e": 2.72, "mean_born_charge_e": 5.13, "shift_against_O_pm_per_MV_per_cm": 0.53}, "Zr": {"coordination": 6.6, "bond_A": 2.138, "bader_charge_e": 2.68, "mean_born_charge_e": 5.22, "shift_against_O_pm_per_MV_per_cm": 0.54}, "O": {"coordination": 3.4, "bond_A": 2.137, "bader_charge_e": -1.36, "mean_born_charge_e": -2.59}}, "largest_shear_stress_that_the_held_shape_leaves_GPa": 0.4, "vacancies'_and_guest_anions'_sites": [{"what": "anion vacancy", "bonded_sites": ["Hf", "Hf", "Zr"], "nearest_dopant_A": 3.6}], "effective_polar_frequency_per_cm": 345, "ions'_part_of_the_permittivity_33": {"linear": 14.0, "between fields of ±1 MV/cm": 14.0}}}}, "changes": {"from": "Hf0.5Zr0.5O2, stress-free", "the polar phase's mean static permittivity": {"r²SCAN+rVV10": 0.0, "r²SCAN": 0.0, "PBEsol": 0.0, "LDA": 0.1, "HSE06": 0.0, "methods_agree_on_the_sign": "too close to tell"}, "the polar phase's e33, in C/m²": {"r²SCAN+rVV10": 0.09, "r²SCAN": 0.12, "PBEsol": 0.12, "LDA": 0.09, "HSE06": 0.16, "methods_agree_on_the_sign": "yes"}, "the polar phase's d33 with its plane clamped, in pm/V": {"r²SCAN+rVV10": 0.08, "r²SCAN": 0.19, "PBEsol": 0.18, "LDA": 0.13, "HSE06": 0.29, "methods_agree_on_the_sign": "yes"}, "the tetragonal phase's mean static permittivity": {"r²SCAN+rVV10": -14.0, "r²SCAN": -18.2, "PBEsol": -14.4, "LDA": -7.9, "HSE06": -12.8, "methods_agree_on_the_sign": "yes"}, "the monoclinic phase's mean static permittivity": {"r²SCAN+rVV10": -0.4, "r²SCAN": -0.3, "PBEsol": -0.4, "LDA": -0.5, "HSE06": -0.3, "methods_agree_on_the_sign": "yes"}}, "r²SCAN+rVV10_structure_of_the_polar_phase": {"cell_A": [[10.525, 0.0, 0.0], [0.0, 10.11, 0.0], [0.0, 0.0, 10.182]], "fractional_positions": {"Y": "0.9881 0.9951 0.9971; 0.7652 0.4864 0.7422", "Hf": "0.9844 0.9901 0.5016; 0.0190 0.7588 0.2501; 0.9846 0.4906 0.4966; 0.0153 0.2586 0.7497; 0.7356 0.7590 0.4978; 0.7341 0.2558 0.4981; 0.4982 0.7632 0.7406; 0.5145 0.7585 0.2486; 0.4859 0.4902 0.0034; 0.4866 0.4881 0.5036; 0.5159 0.2565 0.7515; 0.2664 0.9909 0.2482; 0.2348 0.7572 0.0000; 0.2326 0.7582 0.4977; 0.2332 0.2615 0.0034", "Zr": "0.0169 0.7554 0.7493; 0.9853 0.4909 0.0000; 0.0174 0.2593 0.2501; 0.7652 0.9883 0.7465; 0.7679 0.9943 0.2554; 0.7406 0.7674 0.0180; 0.7659 0.4919 0.2510; 0.7352 0.2583 0.0018; 0.4840 0.9920 0.9972; 0.4837 0.9937 0.4974; 0.5150 0.2589 0.2502; 0.2596 0.9930 0.7502; 0.2675 0.4885 0.7506; 0.2678 0.4925 0.2522; 0.2337 0.2569 0.4999", "O": "0.8577 0.8484 0.8726; 0.8830 0.8516 0.6238; 0.8692 0.8546 0.3779; 0.8801 0.8512 0.1335; 0.9312 0.5944 0.8235; 0.8240 0.5925 0.5555; 0.9375 0.5881 0.3135; 0.8124 0.5879 0.0618; 0.8730 0.3446 0.8767; 0.8854 0.3513 0.6205; 0.8652 0.3559 0.3751; 0.8841 0.3599 0.1268; 0.9300 0.0872 0.8007; 0.8126 0.0835 0.5618; 0.9358 0.0902 0.3228; 0.8119 0.0946 0.0794; 0.6143 0.8588 0.8734; 0.6286 0.8887 0.6245; 0.6150 0.8907 0.3756; 0.6321 0.8997 0.1275; 0.5836 0.6453 0.5948; 0.6846 0.6628 0.3195; 0.5717 0.6573 0.0727; 0.6135 0.3906 0.8772; 0.6283 0.3811 0.6200; 0.6173 0.3957 0.3751; 0.6331 0.3937 0.1261; 0.6774 0.1494 0.8262; 0.5672 0.1541 0.5734; 0.6809 0.1601 0.3230; 0.5626 0.1603 0.0701; 0.3619 0.8556 0.8713; 0.3786 0.8567 0.6191; 0.3646 0.8545 0.3708; 0.3869 0.8555 0.1212; 0.4487 0.5915 0.8256; 0.3270 0.5963 0.5759; 0.4371 0.5931 0.3274; 0.3215 0.5923 0.0727; 0.3675 0.3553 0.8755; 0.3848 0.3547 0.6259; 0.3687 0.3577 0.3774; 0.3830 0.3559 0.1258; 0.4330 0.0857 0.8164; 0.3157 0.0903 0.5700; 0.4335 0.0895 0.3189; 0.3168 0.0889 0.0681; 0.1200 0.8848 0.8694; 0.1327 0.8932 0.6211; 0.1165 0.8948 0.3749; 0.1408 0.8877 0.1285; 0.1879 0.6538 0.8224; 0.0726 0.6554 0.5698; 0.1845 0.6594 0.3223; 0.0666 0.6615 0.0695; 0.1185 0.3932 0.8755; 0.1345 0.3939 0.6259; 0.1178 0.3942 0.3754; 0.1367 0.4014 0.1260; 0.1794 0.1574 0.8266; 0.0672 0.1585 0.5701; 0.1863 0.1591 0.3201; 0.0717 0.1720 0.0760"}}, "run_times": ["one phase's search with PET-MAD, and its r²SCAN+rVV10 relaxations in our DFT code, 3 runs (95 atoms): 742 to 1,183 s each on 4 vCPUs (AMD EPYC).", "one phase's search with PET-MAD, and its r²SCAN+rVV10 relaxations in our DFT code, 3 runs (95 atoms): 990 to 1,375 s each on 8 vCPUs (AMD EPYC).", "r²SCAN+rVV10 relaxations and responses to fields and strains, for 3 phases, in our DFT code (95 atoms): 4,104 s on 8 vCPUs (AMD EPYC).", "the phases relaxed again in r²SCAN, in our DFT code, with steps from PET-MAD (95 atoms): 220 s on 4 vCPUs (AMD EPYC).", "r²SCAN relaxations and responses to fields and strains, for 3 phases, in our DFT code (95 atoms): 2,269 s on 8 vCPUs (AMD EPYC).", "the phases relaxed again in PBEsol, in our DFT code, with steps from PET-MAD (95 atoms): 147 s on 4 vCPUs (AMD EPYC).", "PBEsol relaxations and responses to fields and strains, for 3 phases, in our DFT code (95 atoms): 1,957 s on 8 vCPUs (AMD EPYC).", "the phases relaxed again in LDA, in our DFT code, with steps from PET-MAD (95 atoms): 197 s on 4 vCPUs (AMD EPYC).", "LDA relaxations and responses to fields and strains, for 3 phases, in our DFT code (95 atoms): 1,782 s on 8 vCPUs (AMD EPYC).", "HSE06 relaxations and responses to fields and strains, for 3 phases, in our DFT code (95 atoms): 442 s on one H200."]}